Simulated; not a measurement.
{"formula": "Ga(SO4)F", "space_group": "P-1", "property": "phonon spectrum", "method": {"name": "harmonic phonons by finite displacements in r²SCAN", "program": "The DFT code for the forces and phonopy 4.13 for the interpolation, with our own scripts for the force constants and sums", "known_error": "In our tests of r²SCAN on insulators without moments, the highest optical frequency at Γ, without any longitudinal shift, was typically 1.3% from the measured one (91 crystals) and the entropy at 298 K 1.2% (62), with nine in ten within about 6 and 4%, but one soft polar mode was 30% too low."}, "notes": ["The force constants are from frozen waves at 8 distinct wavevectors, on a superlattice that is at least 10 Å across.", "The LO–TO splitting is from Born charges and ε∞ found by perturbation theory with r²SCAN.", "The optical frequencies at Γ are without the shift of the longitudinal modes.", "The sums over the modes are given whether or not the crystal survives to each temperature, and leave out anharmonicity and thermal expansion.", "An instability between the calculated wavevectors could be missed, as could a weak one to a uniform strain.", "The Debye temperature is that of a Debye spectrum with the same mean frequency, and can lie far from the usual one, which rests on the sound waves.", "Wavevectors q are in the reciprocal axes of the conventional cell.", "The remaining notes are on the crystal's structure and ground state.", "The gap in r²SCAN is typically 20 to 30% too narrow, by our tests."], "caution": "Some of these results are doubtful; see the notes after them.", "values": {"has_imaginary_modes": false, "highest_frequency_cm-1": 1269, "optical_frequencies_at_gamma_cm-1": [76, 119, 137, 139, 166, 185, 197, 230, 233, 238, 239, 262, 277, 281, 282, 310, 312, 345, 398, 434, 453, 489, 503, 515, 535, 604, 612, 629, 630, 653, 660, 1053, 1056, 1084, 1099, 1115, 1141, 1146, 1205], "highest_longitudinal_frequency_at_gamma_cm-1": 1269, "frequencies_at_zone_boundary_cm-1": {"q = (0, 0, 1/2)": [64, 84, 88, 112, 118, 134, 151, 156, 191, 197, 200, 226, 235, 240, 256, 293, 307, 311, 325, 329, 349, 355, 436, 447, 501, 514, 537, 538, 610, 611, 631, 633, 654, 660, 1054, 1056, 1087, 1092, 1135, 1143, 1215, 1226], "q = (0, 1/2, 0)": [66, 73, 83, 129, 153, 159, 168, 176, 196, 200, 223, 229, 232, 243, 248, 284, 288, 313, 327, 335, 354, 356, 434, 435, 494, 508, 525, 544, 601, 611, 625, 640, 659, 666, 1050, 1053, 1095, 1117, 1130, 1135, 1180, 1244], "q = (1/2, 0, 0)": [68, 83, 104, 135, 138, 147, 158, 174, 191, 193, 217, 223, 235, 238, 255, 298, 299, 308, 313, 321, 360, 402, 434, 437, 496, 505, 522, 538, 600, 617, 624, 644, 647, 667, 1045, 1055, 1089, 1118, 1136, 1155, 1156, 1266], "q = (0, 1/2, 1/2)": [72, 81, 84, 107, 134, 152, 166, 179, 196, 199, 211, 217, 240, 247, 256, 265, 292, 303, 326, 329, 362, 411, 429, 439, 486, 513, 518, 540, 600, 612, 624, 639, 654, 669, 1046, 1058, 1094, 1125, 1137, 1149, 1151, 1264], "q = (1/2, 0, 1/2)": [81, 100, 115, 123, 146, 146, 170, 186, 193, 195, 208, 214, 229, 253, 255, 280, 298, 308, 330, 338, 346, 353, 436, 437, 501, 507, 530, 538, 597, 617, 630, 638, 657, 663, 1048, 1050, 1090, 1107, 1135, 1135, 1188, 1251], "q = (1/2, 1/2, 1/2)": [90, 110, 138, 141, 141, 155, 183, 187, 194, 205, 217, 219, 236, 242, 262, 264, 298, 302, 312, 337, 351, 410, 425, 435, 500, 514, 514, 536, 595, 615, 634, 634, 656, 660, 1044, 1049, 1084, 1114, 1155, 1168, 1188, 1233], "q = (1/2, 1/2, 0)": [109, 109, 124, 142, 164, 167, 180, 181, 190, 204, 212, 237, 238, 243, 249, 263, 303, 311, 314, 340, 356, 363, 430, 431, 505, 516, 527, 527, 604, 606, 623, 642, 655, 663, 1046, 1046, 1101, 1111, 1151, 1153, 1213, 1215]}, "dispersion_cm-1": {"(ζ, 0, 0)": {"ζ = 0": [0, 0, 0, 76, 119, 137, 139, 166, 185, 201, 232, 238, 239, 262, 262, 278, 281, 282, 312, 345, 375, 404, 434, 456, 489, 503, 519, 535, 608, 612, 630, 630, 653, 663, 1054, 1057, 1084, 1099, 1116, 1143, 1205, 1262], "ζ = 1/4*": [52, 56, 104, 117, 122, 140, 146, 160, 186, 205, 209, 228, 233, 251, 252, 287, 292, 304, 315, 337, 370, 402, 432, 447, 493, 504, 520, 537, 604, 613, 627, 639, 649, 665, 1048, 1056, 1088, 1109, 1120, 1149, 1186, 1264], "ζ = 1/2": [68, 83, 104, 135, 138, 147, 158, 174, 191, 193, 217, 223, 235, 238, 255, 298, 299, 308, 313, 321, 360, 402, 434, 437, 496, 505, 522, 538, 600, 617, 624, 644, 647, 667, 1045, 1055, 1089, 1118, 1136, 1155, 1156, 1266]}, "(0, ζ, 0)": {"ζ = 0": [0, 0, 0, 76, 119, 137, 139, 166, 185, 204, 230, 233, 238, 262, 267, 281, 282, 284, 311, 312, 365, 407, 434, 455, 489, 503, 516, 558, 610, 612, 629, 630, 653, 665, 1057, 1057, 1084, 1099, 1129, 1143, 1205, 1225], "ζ = 1/4*": [42, 48, 83, 102, 121, 144, 161, 177, 199, 202, 219, 227, 236, 248, 261, 280, 287, 305, 305, 328, 357, 390, 434, 446, 492, 507, 517, 552, 603, 613, 627, 636, 656, 667, 1052, 1055, 1089, 1107, 1131, 1141, 1188, 1237], "ζ = 1/2": [66, 73, 83, 129, 153, 159, 168, 176, 196, 200, 223, 229, 232, 243, 248, 284, 288, 313, 327, 335, 354, 356, 434, 435, 494, 508, 525, 544, 601, 611, 625, 640, 659, 666, 1050, 1053, 1095, 1117, 1130, 1135, 1180, 1244]}, "(0, 0, ζ)": {"ζ = 0": [0, 0, 0, 76, 119, 137, 139, 166, 191, 204, 233, 238, 239, 249, 262, 281, 282, 303, 312, 332, 345, 398, 434, 453, 489, 503, 515, 564, 612, 617, 630, 635, 653, 660, 1053, 1057, 1084, 1099, 1132, 1141, 1205, 1234], "ζ = 1/4*": [43, 54, 81, 85, 114, 133, 147, 163, 190, 200, 217, 231, 237, 243, 263, 287, 291, 309, 322, 331, 342, 382, 435, 450, 495, 514, 515, 557, 611, 615, 630, 634, 653, 660, 1053, 1056, 1085, 1096, 1134, 1142, 1209, 1231], "ζ = 1/2": [64, 84, 88, 112, 118, 134, 151, 156, 191, 197, 200, 226, 235, 240, 256, 293, 307, 311, 325, 329, 349, 355, 436, 447, 501, 514, 537, 538, 610, 611, 631, 633, 654, 660, 1054, 1056, 1087, 1092, 1135, 1143, 1215, 1226]}}, "density_of_states": {"bin_width_cm-1": 100, "percent_of_modes": [5, 17, 18, 11, 7, 9, 13, 0, 0, 0, 7, 9, 3]}, "mean_frequency_cm-1": 491, "mean_frequency_by_element_cm-1": {"Ga": 237, "S": 706, "O": 538, "F": 339}, "debye_temperature_of_the_mean_frequency_K": 941, "widest_gap_cm-1": 374, "branch_groups": [{"branches": 22, "range_cm-1": [0, 418], "kinetic_energy_percent": {"O": 47, "Ga": 25, "F": 19}}, {"branches": 2, "range_cm-1": [425, 459], "kinetic_energy_percent": {"O": 95}}, {"branches": 4, "range_cm-1": [486, 574], "kinetic_energy_percent": {"O": 49, "F": 43}}, {"branches": 6, "range_cm-1": [592, 669], "kinetic_energy_percent": {"O": 74, "S": 24}}, {"branches": 2, "range_cm-1": [1043, 1059], "kinetic_energy_percent": {"O": 96}}, {"branches": 6, "range_cm-1": [1083, 1269], "kinetic_energy_percent": {"O": 59, "S": 41}}], "zero_point_energy_meV_per_atom": 91.3, "vibrational_free_energy_meV_per_atom": {"50 K": 91, "100 K": 90, "200 K": 83, "298 K": 69, "600 K": -5, "1000 K": -153}, "vibrational_entropy_J_per_K_mol_atoms": {"50 K": 0.9, "100 K": 3.8, "200 K": 10.5, "298 K": 16.3, "600 K": 29.7, "1000 K": 41.2}, "isochoric_heat_capacity_J_per_K_mol_atoms": {"50 K": 2.2, "100 K": 6.6, "200 K": 12.8, "298 K": 16.4, "600 K": 21.5, "1000 K": 23.5}, "isochoric_specific_heat_at_298_K_J_per_g_K": 0.621, "mean_on_site_force_constant_N_per_m": {"Ga": 302, "S": 1265, "O": 393, "F": 153}, "rms_displacement_along_one_axis_at_298_K_Å": null, "rms_displacement_along_one_axis_at_0_K_Å": null, "rms_displacement_by_axis_at_298_K_Å": null}, "structure": {"cell": {"a": 5.101, "b": 5.053, "c": 7.24, "alpha": 67.61, "beta": 68.44, "gamma": 83.83}, "sites": [["Ga", "1a", 0, 0, 0], ["Ga", "1g", 0, 0.5, 0.5], ["S", "2i", 0.3595, 0.0698, 0.2616], ["O", "2i", 0.2403, 0.2016, 0.4229], ["O", "2i", 0.2159, 0.1703, 0.1045], ["O", "2i", 0.3392, 0.8433, 0.8468], ["O", "2i", 0.3325, 0.7541, 0.369], ["F", "2i", 0.0627, 0.351, 0.7628]], "relaxed_in": "r²SCAN", "starting_structure": "a calculated one from the Open Quantum Materials Database"}, "ground_state": {"method": "r²SCAN", "program": "dft", "energy_above_hull_meV_per_atom": 0, "magnetic_order": "none"}, "notes_on_the_results": {"notes": ["No mode is imaginary at the wavevectors that were calculated. Between them the interpolation dips to 23i cm⁻¹ in a few modes, which is probably its own error. Calculated directly at q = (1/8, 1/8, 1/8), where it gave 20i, the lowest mode is 35 cm⁻¹.", "The zone's boundary is listed only where a wave doubles the cell. The softest mode there has 59% of its kinetic energy on O, 16% on Ga and 17% on S. O moves furthest.", "The displacements are unsettled and may be far off, and the sums at 50 to 200 K are less sure than the rest, since they rest on the longest waves, which the interpolation makes too soft.", "The dispersion's lines are in the reciprocal axes of the conventional cell, and run from Γ up to the wave that doubles the primitive cell. A point with * is interpolated, which is least sure for the lowest branches, and can make a real mode imaginary. At ζ = 0 the longitudinal modes have their shift for that direction. Here the interpolation may well make the lowest modes too soft."]}, "run_times": {"this_property": ["r²SCAN single point, 50 runs (14 atoms): from 13 s to 22 s (both of those: 96 k-points) on 4 vCPUs (AMD EPYC), summing to 14 min.", "r²SCAN single point, 179 runs: from 8 s (28 atoms, 48 k-points) to 60 s (112 atoms, 16 k-points) on 16 vCPUs, summing to 47 min.", "r²SCAN DFPT permittivity and Born charges with their ground state (14 atoms, 72 k-points, further k-points of its own for the field's response): 17 s on 16 vCPUs (AMD EPYC).", "phonopy, phonon spectrum and thermal properties from given force constants (14 atoms): 22 s on 4 vCPUs (Intel Xeon).", "phonopy, phonon density of states from given force constants (14 atoms): 9 s on 4 vCPUs (Intel Xeon).", "phonopy, phonon dispersion from given force constants (14 atoms): 1 s on 4 vCPUs (Intel Xeon).", "Together these used 13 vCPU-hours."]}}